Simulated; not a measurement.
{"formula": "V2MoO6", "space_group": "P4_2/mnm", "property": "magnetocrystalline anisotropy and orbital moments", "method": {"name": "r²SCAN with spin–orbit coupling, by second variation with a local stand-in for r²SCAN's exchange–correlation kernel in the spins' response", "program": "dft", "known_error": "On 20 ferromagnetic metals in our tests, given their measured structures and orders, it had the measured easy direction for 15 and the anisotropy constant within a factor of two for 10, but another order can reverse its sign."}, "notes": ["The finest k-mesh has 1,600 points, with 109 empty bands and a smearing of 0.1 eV.", "An element's sites are numbered as they come in the structure.", "The remaining notes are on the crystal's structure and ground state.", "r²SCAN+U can choose the wrong magnetic order, or give one to a crystal that really has none.", "A U can give moments to a compound with one d electron that really has none, as it does the metal SrVO₃, and VO₂, whose ions really pair."], "caution": "The crystal's structure or ground state is in some doubt; see the notes after the results.", "values": {"anisotropy_constant_MJ_per_m3": null}, "structure": {"cell": {"a": 4.527, "c": 9.125}, "sites": [["V", "4e", 0, 0, 0.334], ["Mo", "2a", 0, 0, 0], ["O", "4f", 0.304, 0.304, 0], ["O", "8j", 0.2991, 0.2991, 0.3311]], "relaxed_in": "r²SCAN+U (U = 1 eV on V and 2.7 eV on Mo)", "starting_structure": "a guess, made by putting other elements into another crystal's structure, and relaxing or resizing it with learned potentials"}, "ground_state": {"method": "r²SCAN+U", "program": "dft", "energy_above_hull_meV_per_atom": 7, "magnetic_order": "ferromagnetic"}, "notes_on_the_results": {"notes": ["None of the figures below is given as a value, since it is an oxide or a halide that comes out as a metal, which is often false and then spoils the anisotropy.", "Spin–orbit coupling is added to the collinear state by second variation. In r²SCAN the spin moments within atomic spheres are V 1.15, Mo 0.75, O1 −0.04, O2 −0.05 μB. This calculation leaves out the U, so its moments and gap differ from the ground state's. The net spin moment gives μ₀M = 0.50 T. The magnetic atoms are taken to be those of V and Mo.", "The spins come out lying in the plane at right angles to c. Along c they cost 0.0077 meV per magnetic atom more, so K = −0.0395 MJ/m³, to within about 0.0390 from the k-points and their smearing. The order has less symmetry than the crystal, and these directions are for one of its domains.", "Orbital moments within atomic spheres, in second variation, with the spins along c and then along [110], and positive where parallel to the atom's spin: V −0.030 and −0.023; Mo −0.060 and −0.063; O2 0.002 and 0.000 μB.", "The remaining notes are on the crystal's structure and ground state.", "The gap depends on the magnetic order: on the k-points of the final runs in r²SCAN+U, an order with opposed spins at +13.8 meV per V or Mo atom has a gap of about 0.3 eV, where the given order has none.", "The crystal comes out as a metal with its U, which suits insulators: a U favours moments, and an order of charges or orbitals that would open a gap can be missed."]}, "run_times": {"this_property": ["r²SCAN single point with force-theorem magnetic anisotropy, 2 runs (18 atoms, 200 k-points, spin-polarised): 49 s and 90 s (1,600-point k-mesh for the non-self-consistent bands) on 16 vCPUs (AMD EPYC).", "pymatgen, Ewald sums of magnetic dipoles: 1 s on 4 vCPUs (Intel Xeon).", "Together these used 37 vCPU-minutes."]}}